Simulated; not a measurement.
{"subject": "Diffusion of one Co adatom on Cu(111) with a quarter monolayer of O", "series": ["Adatoms on Cu(111) with a quarter monolayer of O, in which the adatom changes", "Co adatoms on Cu(111), with a quarter monolayer of an adsorbate, in which the adsorbate changes"], "substrate": "The cell has Cu₆₄O₄ and one adatom, in 10.07 × 10.07 Å at 60°, and is 22.9 Å high. It was cut from the fcc crystal (a = 3.561 Å in r²SCAN+rVV10), with close-packed rows along x, and its lowest 32 atoms are held. The added element's arrangement is a chosen model, p(2×2) and begun in the fcc hollows, and wasn't compared with others, such as mixed, clustered or misfitted ones. The clean slab was relaxed in each semilocal method, also from one random shake, which found nothing lower by over 0.02 eV. No other reconstruction was tried, whatever the real face does.", "method": {"r²SCAN+rVV10": "Plane-wave PAW in the DFT code, with a cutoff of 570 eV (the middle of a smooth one), 3 × 3 k-points centred on Γ, Gaussian smearing of 0.15 eV extrapolated to zero, and a dipole correction. Spin is collinear, with a free moment. Each site and saddle is converged to 0.03 eV/Å on DFT's own forces, and each saddle's DFT curvature along its path is negative or nearly zero, unless a doubt says otherwise. Forces had an SCF tolerance of 1e-6 eV an atom, which is looser than the default. Each energy had the default, and the program's search for lower electronic states.", "PBEsol": "Converged in the same way at its own lattice constant (+0.1%), with a cutoff of 510 eV. Its points began at r²SCAN+rVV10's, and it had no search of its own for other sites or paths.", "RPBE": "Converged in the same way at its own lattice constant (+3.2%), with a cutoff of 510 eV. r²SCAN+rVV10's points didn't give its barriers, so it had a search of its own, from those paths.", "search": "The learned potential PET-MAD-S v1.6.0 and then PET-OMat-S v1.0.0, corrected to this case's 66 r²SCAN+rVV10 points, proposed the structures. From 9 unlike places it found 10 sites and traced 24 paths between sites. Exchange with the surface's atoms isn't covered. Every energy here is DFT's, but which sites a saddle joins, and the stability of each point in other directions, rest on that corrected potential.", "left_out": "The energies have no zero-point or thermal part, and no spin–orbit coupling. The cell is neutral, and the surface has no defects but those named."}, "known_errors": ["No measurement on a strained, capped, alloyed or partly covered metal was compared. Against 87 measured barriers on flat faces, mostly of metals, r²SCAN+rVV10's median error is 26% (0.08 eV), more often too high than too low, which misses our mark of 20%. Between cases that share an adatom or a substrate and differ by over 0.1 eV, it has the right order in 169 of 186 pairs, with a mean error of 47% of the mean difference. The measurements have errors too, and those of different laboratories sometimes differ severalfold. On the 67 that all three have, the median errors are 25% in r²SCAN+rVV10, 26% in PBEsol and 19% in RPBE.", "Against 26 measured adsorption energies of metal atoms, nearly all on metals, r²SCAN+rVV10's median error is 26% (0.53 eV; always guessing the measured median gives 15%), and it binds too strongly in 21. That misses our mark of 10%.", "A harder search from other starts, begun on another potential, was made for 24 random cases of this sort. It changed none of 31 barriers by over 0.03 eV, and 2 more had a value in only one of the searches. Rearranged structures are only met by chance, and it met one over 0.1 eV below the usual search's lowest in 1 of those cases. In one its lowest site was 1.6 eV (20%) higher.", "In 15 random cases on flat metals, two more layers with a finer k-mesh and more vacuum changed barriers by a mean of 0.01 eV (2% of their mean size) and at most 0.03 eV, and adsorption energies by a mean of 0.04 eV (1% or less of their mean size) and at most 0.14 eV. In 1 case the larger cell gave no barrier. In one more the two cells' lowest sites were unlike structures, 2.8 eV apart.", "In 11 random cases on flat metals, a wider cell changed barriers by a mean of 0.01 eV (3% of their mean size) and at most 0.07 eV, and adsorption energies by a mean of 0.04 eV (1% of their mean size) and at most 0.11 eV. In one more the two cells' lowest sites were unlike structures, 1.1 eV apart."], "meanings": "An adsorption energy is from the clean slab and the free atom, and is negative where the atom binds. A barrier for hopping is the highest saddle on the lowest route that was found from the adatom's lowest site to a copy of it, less that site's energy. A structure counts as rearranged, and not as a site, if an atom of the slab has left its place, or if the adatom lies over 2 Å below where it would touch the slab from above (by covalent radii). The capping O isn't counted in that height, so a site may lie between the caps or under them. At a site the O may have moved to the next hollow, but not off the slab.", "doubts": ["Some of these results are doubtful; see the notes after them."], "energies_eV": {"adsorption energy": {"r²SCAN+rVV10": -4.472, "PBEsol": -4.95, "RPBE": -3.745}}, "not_found": ["The barrier for hopping in the easiest direction isn't given, as the searches disagree on the route. r²SCAN+rVV10's has its top at 0.79 eV, and at 0.86 in RPBE, whose own search found another at 0.60. Which of them is right wasn't settled."], "agreement_between_methods": ["The adsorption energy spans 1.205 eV among these 3 methods, or 27% of their mean size.", "They agree on the sign of each energy that more than one of them gives."], "sites_and_saddles_in_r²SCAN+rVV10": {"lowest site": {"nearest_neighbours_A": "1 O at 1.80, 1 O at 1.82, 1 Cu at 2.34, 1 Cu at 2.36, 1 Cu at 2.73, 1 Cu at 2.77", "height_over_the_clean_slab's_outermost_atom_A": 0.63, "most_displaced_atom_of_the_slab": "O, by 1.64 Å, with its neighbours 1 Co at 1.80, 1 Cu at 2.00, 1 Cu at 2.05, 1 Cu at 2.07 Å", "adatom's_Bader_charge_e": 0.85, "adatom's_Hirshfeld_moment_muB": 2.01, "cell's_moment_muB": 2.27, "change_in_the_work_function_eV": -0.52, "atoms_around_the_adatom_A": "Co 0.00 0.00 0.00; O 0.54 -1.68 -0.34; O -0.56 1.69 -0.37; Cu 0.72 1.15 -1.90; Cu -0.68 -1.17 -1.93; Cu -1.88 1.05 -1.68; Cu 1.91 -1.10 -1.68; Cu -0.63 3.26 -1.65; Cu 0.66 -3.27 -1.64; Cu 3.14 1.05 -1.72; Cu -3.16 -1.07 -1.72; Cu -0.62 0.34 -3.85; O -3.16 -2.57 -0.62; Cu -1.86 -3.34 -1.72"}, "saddle of the hop, whose barrier isn't given": {"energy_over_the_lowest_site_eV": 0.793, "nearest_neighbours_A": "1 O at 1.78, 1 O at 1.85, 1 Cu at 2.31", "height_over_the_clean_slab's_outermost_atom_A": 0.8, "most_displaced_atom_of_the_slab": "O, by 1.95 Å, with its neighbours 1 Co at 1.78, 1 Cu at 1.95, 1 Cu at 2.01 Å", "adatom's_Bader_charge_e": 1.1, "adatom's_Hirshfeld_moment_muB": 2.46, "cell's_moment_muB": 2.96, "change_in_the_work_function_eV": -0.66, "adatom's_rough_share_of_the_motion_along_the_path": 0.61, "atoms_around_the_adatom_A": "Co 0.00 0.00 0.00; O 1.42 1.01 -0.33; O -1.63 0.59 -0.63; Cu -0.52 -0.03 -2.25; O -0.47 -2.64 -0.68; Cu 2.12 0.01 -1.85; Cu 0.84 2.16 -1.87; Cu 0.88 -2.15 -1.90; Cu -1.74 2.19 -1.85; Cu -1.78 -2.17 -1.96; Cu -3.05 0.01 -1.86; Cu 0.82 -0.72 -4.02"}, "other site 1": {"energy_over_the_lowest_site_eV": 0.132, "nearest_neighbours_A": "1 O at 1.81, 1 O at 1.82, 1 O at 1.86, 1 Cu at 2.36", "height_over_the_clean_slab's_outermost_atom_A": 0.88, "most_displaced_atom_of_the_slab": "O, by 1.52 Å, with its neighbours 1 Co at 1.86, 2 Cu at 1.96, 1 Cu at 2.09 Å", "adatom's_Bader_charge_e": 1.31, "adatom's_Hirshfeld_moment_muB": 2.64, "cell's_moment_muB": 3.33, "change_in_the_work_function_eV": -0.66, "atoms_around_the_adatom_A": "Co 0.00 0.00 0.00; O -0.23 1.74 -0.46; O 1.40 -1.07 -0.46; O -1.50 -0.87 -0.69; Cu -0.36 -0.21 -2.32; Cu 0.97 2.05 -1.95; Cu 2.26 -0.19 -1.95; Cu -1.53 2.06 -1.89; Cu 1.02 -2.35 -1.90; Cu -2.86 -0.19 -1.93; Cu -1.60 -2.38 -1.93"}}, "in_the_other_searches": {"RPBE": {"lowest site": {"nearest_neighbours_A": "2 O at 1.77, 1 Cu at 2.36, 2 Cu at 2.51", "size_of_the_adatom's_moment_muB": 1.89}, "saddle of the easiest hop": {"nearest_neighbours_A": "1 O at 1.78, 1 O at 1.79, 1 Cu at 2.48, 1 O at 2.49, 2 Cu at 2.52", "size_of_the_adatom's_moment_muB": 2.3}}}, "clean_surface": {"work_function_eV": {"r²SCAN+rVV10": 5.8, "PBEsol": 5.77, "RPBE": 5.54}, "top_layer's_d_band_centre_from_the_Fermi_level_eV": {"r²SCAN+rVV10": {"Cu": -2.84}}}, "free_atom": {"moment_muB": {"r²SCAN+rVV10": 3.0, "PBEsol": 3.0, "RPBE": 3.0}}, "notes_on_the_results": {"doubts": ["The search in RPBE ended with a site or path that DFT hadn't converged and that might change a barrier.", "The search met a structure in which the atom has gone beneath the surface, or displaced or reacted with its atoms, and which is 0.04 eV lower in RPBE. So any barriers are those of a metastable adatom, and the barrier to that structure, which wasn't calculated, may be lower."]}, "run_times": ["r²SCAN+rVV10 relaxation of a bulk metal in the DFT code (1 atoms): 8 s on 8 vCPUs (AMD EPYC).", "r²SCAN+rVV10 relaxation of a clean slab (68 atoms): 460 s on 16 vCPUs (AMD EPYC).", "search for sites and paths on the learned potential PET-MAD-S v1.6.0 (69 atoms): 416 s on 8 vCPUs (Intel Xeon).", "r²SCAN+rVV10 single points that steer the search in the DFT code, 12 runs (69 atoms): 165 to 905 s each on 16 vCPUs (AMD EPYC, AMD EPYC 9755, Intel Xeon, Intel Xeon 6975P-C).", "search for sites and paths on the learned potential PET-MAD-S v1.6.0, corrected to the DFT points so far (69 atoms): 1,121 s on 8 vCPUs (AMD EPYC).", "search for sites and paths on the learned potential PET-OMat-S v1.0.0, corrected to the DFT points so far, 12 runs (69 atoms): 245 to 1,667 s each on 16 vCPUs (AMD EPYC, Intel Xeon).", "r²SCAN+rVV10 points that settle a minimum, and its search for lower states, in the DFT code, 4 runs (69 atoms): 677 to 5,446 s each on 16 vCPUs (AMD EPYC, AMD EPYC 9755, Intel Xeon, Intel Xeon Platinum 8488C).", "r²SCAN+rVV10 points that settle a saddle, and its search for lower states, in the DFT code, 8 runs (69 atoms): 834 to 2,605 s each on 16 vCPUs (AMD EPYC, Intel Xeon, Intel Xeon 6975P-C).", "search for sites and paths on the learned potential PET-OMat-S v1.0.0, corrected to the DFT points so far, 4 runs (69 atoms): 209 to 1,193 s each on 8 vCPUs (AMD EPYC).", "r²SCAN+rVV10 single point of a clean slab, with the search for lower states, in the DFT code (68 atoms): 408 s on 16 vCPUs (AMD EPYC).", "r²SCAN+rVV10 states of a free atom in the DFT code (1 atoms): 275 s on 8 vCPUs (AMD EPYC).", "r²SCAN+rVV10 single points for the adatom's vibrations in the DFT code, 2 runs (69 atoms): 1,185 to 1,310 s each on 16 vCPUs (AMD EPYC, Intel Xeon).", "PBEsol relaxation of a bulk metal in the DFT code (1 atoms): 7 s on 8 vCPUs (AMD EPYC).", "PBEsol relaxation of a clean slab, 2 runs (68 atoms): 26 to 278 s each on 16 vCPUs (AMD EPYC).", "PBEsol single point of a clean slab, with the search for lower states, in the DFT code (68 atoms): 257 s on 16 vCPUs (AMD EPYC).", "PBEsol states of a free atom in the DFT code (1 atoms): 52 s on 8 vCPUs (AMD EPYC).", "PBEsol points that settle a minimum, and its search for lower states, in the DFT code, 2 runs (69 atoms): 449 to 1,091 s each on 16 vCPUs (Intel Xeon).", "PBEsol points that settle a saddle, and its search for lower states, in the DFT code (69 atoms): 2,022 s on 16 vCPUs (Intel Xeon).", "RPBE relaxation of a bulk metal in the DFT code (1 atoms): 6 s on 8 vCPUs (AMD EPYC).", "RPBE relaxation of a clean slab, 2 runs (68 atoms): 30 to 302 s each on 16 vCPUs (AMD EPYC).", "RPBE single point of a clean slab, with the search for lower states, in the DFT code (68 atoms): 376 s on 16 vCPUs (AMD EPYC).", "RPBE states of a free atom in the DFT code (1 atoms): 26 s on 8 vCPUs (AMD EPYC).", "RPBE points that settle a minimum, and its search for lower states, in the DFT code, 4 runs (69 atoms): 466 to 1,180 s each on 16 vCPUs (AMD EPYC, Intel Xeon).", "RPBE points that settle a saddle, and its search for lower states, in the DFT code, 7 runs (69 atoms): 360 to 1,142 s each on 16 vCPUs (AMD EPYC, Intel Xeon).", "RPBE single points that steer the search in the DFT code, 21 runs (69 atoms): 118 to 437 s each on 16 vCPUs (AMD EPYC, AMD EPYC 9755, Intel Xeon, Intel Xeon 6975P-C, Intel Xeon Platinum 8488C)."]}